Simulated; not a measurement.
{"formula": "CsLiN2H4S2O6", "space_group": "P-1", "property": "infrared spectrum", "method": {"name": "r²SCAN, from the harmonic vibrations at Γ and the Born charges", "program": "dft", "known_error": "In our tests of r²SCAN on 200 measured infrared and Raman lines of 41 crystals, half of the frequencies were within 1.6% and nine in ten within 7%, soft ones worst, but no intensity was compared with a measurement."}, "notes": ["By symmetry, the optical modes are 48Ag, seen in Raman spectra alone; and 45Au, seen in infrared spectra alone.", "Only a few kinds of bond are examined in naming a mode's motion, so it may also stretch others.", "The lines are at their harmonic, transverse frequencies. Stability away from Γ wasn't calculated. Intensities are areas, averaged over directions and for a mole of the formula as it's written. A relative one has the largest as 100, and is null where symmetry forbids the line. Only the main shares of the kinetic energy are given.", "Harmonic stretches of bonds to H lie several per cent above the real ones.", "The remaining notes are on the crystal's structure and ground state.", "The gap in r²SCAN is typically 20 to 30% too narrow, by our tests."], "structure": {"cell": {"a": 5.524, "b": 7.889, "c": 9.917, "alpha": 75.34, "beta": 76.34, "gamma": 87.4}, "sites": [["Cs", "2i", 0.1919, 0.2514, 0.0885], ["Li", "2i", 0.3537, 0.1123, 0.7092], ["N", "2i", 0.1352, 0.605, 0.3489], ["N", "2i", 0.1507, 0.8444, 0.5512], ["H", "2i", 0.0224, 0.4655, 0.6391], ["H", "2i", 0.1099, 0.7731, 0.4857], ["H", "2i", 0.1926, 0.9708, 0.4945], ["H", "2i", 0.2827, 0.5244, 0.3606], ["S", "2i", 0.1976, 0.7429, 0.1882], ["S", "2i", 0.3941, 0.7595, 0.6127], ["O", "2i", 0.0237, 0.1481, 0.8138], ["O", "2i", 0.2439, 0.6482, 0.0764], ["O", "2i", 0.3234, 0.5784, 0.6866], ["O", "2i", 0.3858, 0.2271, 0.507], ["O", "2i", 0.4173, 0.8417, 0.1849], ["O", "2i", 0.4265, 0.867, 0.708]], "relaxed_in": "r²SCAN", "starting_structure": "a measured one from the Crystallography Open Database"}, "values": {"infrared_active_lines": 45, "strongest_line_cm-1": 1192, "its_intensity_km_per_mol": 1011, "total_intensity_km_per_mol": 7358, "highest_polar_longitudinal_frequency_cm-1": 3483, "lines": [{"frequency_cm-1": 40, "symmetry": "Ag", "relative_intensity": null, "raman_active": true, "kinetic_energy": "O 69%, Cs 22%", "motion": "turns NH₂SO₃ groups"}, {"frequency_cm-1": 47, "symmetry": "Ag", "relative_intensity": null, "raman_active": true, "kinetic_energy": "Cs 57%, O 31%"}, {"frequency_cm-1": 49, "symmetry": "Ag", "relative_intensity": null, "raman_active": true, "kinetic_energy": "Cs 75%, O 16%"}, {"frequency_cm-1": 52, "symmetry": "Au", "relative_intensity": 0, "raman_active": false, "kinetic_energy": "Cs 42%, O 30%"}, {"frequency_cm-1": 54, "symmetry": "Ag", "relative_intensity": null, "raman_active": true, "kinetic_energy": "Cs 86%"}, {"frequency_cm-1": 66, "symmetry": "Au", "relative_intensity": 3, "raman_active": false, "kinetic_energy": "Cs 54%, O 25%"}, {"frequency_cm-1": 66, "symmetry": "Ag", "relative_intensity": null, "raman_active": true, "kinetic_energy": "O 57%, S 17%, Cs 16%"}, {"frequency_cm-1": 71, "symmetry": "Au", "relative_intensity": 3, "raman_active": false, "kinetic_energy": "Cs 53%, O 30%"}, {"frequency_cm-1": 82, "symmetry": "Ag", "relative_intensity": null, "raman_active": true, "kinetic_energy": "O 63%, S 24%", "motion": "shifts NH₂SO₃ groups"}, {"frequency_cm-1": 85, "symmetry": "Au", "relative_intensity": 0, "raman_active": false, "kinetic_energy": "O 69%", "motion": "turns NH₂SO₃ groups"}, {"frequency_cm-1": 86, "symmetry": "Ag", "relative_intensity": null, "raman_active": true, "kinetic_energy": "O 49%, Cs 21%, S 20%", "motion": "shifts NH₂SO₃ groups"}, {"frequency_cm-1": 89, "symmetry": "Au", "relative_intensity": 0, "raman_active": false, "kinetic_energy": "O 70%, N 17%", "motion": "turns NH₂SO₃ groups"}, {"frequency_cm-1": 96, "symmetry": "Ag", "relative_intensity": null, "raman_active": true, "kinetic_energy": "O 46%, S 21%, N 17%", "motion": "shifts NH₂SO₃ groups"}, {"frequency_cm-1": 97, "symmetry": "Au", "relative_intensity": 1, "raman_active": false, "kinetic_energy": "O 50%, N 25%", "motion": "turns NH₂SO₃ groups"}, {"frequency_cm-1": 101, "symmetry": "Au", "relative_intensity": 1, "raman_active": false, "kinetic_energy": "O 56%, N 21%", "motion": "turns NH₂SO₃ groups"}, {"frequency_cm-1": 105, "symmetry": "Ag", "relative_intensity": null, "raman_active": true, "kinetic_energy": "O 53%, N 26%", "motion": "turns NH₂SO₃ groups"}, {"frequency_cm-1": 113, "symmetry": "Ag", "relative_intensity": null, "raman_active": true, "kinetic_energy": "O 44%, N 28%, S 21%", "motion": "shifts NH₂SO₃ groups"}, {"frequency_cm-1": 116, "symmetry": "Au", "relative_intensity": 0, "raman_active": false, "kinetic_energy": "O 61%, S 20%", "motion": "shifts NH₂SO₃ groups"}, {"frequency_cm-1": 117, "symmetry": "Ag", "relative_intensity": null, "raman_active": true, "kinetic_energy": "O 71%, S 16%"}, {"frequency_cm-1": 127, "symmetry": "Au", "relative_intensity": 1, "raman_active": false, "kinetic_energy": "O 66%, N 17%", "motion": "turns NH₂SO₃ groups"}, {"frequency_cm-1": 131, "symmetry": "Au", "relative_intensity": 1, "raman_active": false, "kinetic_energy": "O 61%, N 19%", "motion": "turns NH₂SO₃ groups"}, {"frequency_cm-1": 133, "symmetry": "Ag", "relative_intensity": null, "raman_active": true, "kinetic_energy": "O 44%, N 33%, S 16%"}, {"frequency_cm-1": 136, "symmetry": "Ag", "relative_intensity": null, "raman_active": true, "kinetic_energy": "O 56%, N 27%", "motion": "turns NH₂SO₃ groups"}, {"frequency_cm-1": 144, "symmetry": "Au", "relative_intensity": 0, "raman_active": false, "kinetic_energy": "O 53%, N 23%, S 20%", "motion": "shifts NH₂SO₃ groups"}, {"frequency_cm-1": 171, "symmetry": "Ag", "relative_intensity": null, "raman_active": true, "kinetic_energy": "O 60%, N 28%", "motion": "turns NH₂SO₃ groups"}, {"frequency_cm-1": 175, "symmetry": "Au", "relative_intensity": 0, "raman_active": false, "kinetic_energy": "O 54%, N 37%", "motion": "turns NH₂SO₃ groups"}, {"frequency_cm-1": 183, "symmetry": "Ag", "relative_intensity": null, "raman_active": true, "kinetic_energy": "O 61%, N 19%, S 16%", "motion": "turns NH₂SO₃ groups"}, {"frequency_cm-1": 340, "symmetry": "Ag", "relative_intensity": null, "raman_active": true, "kinetic_energy": "Li 66%, O 22%"}, {"frequency_cm-1": 354, "symmetry": "Au", "relative_intensity": 9, "raman_active": false, "kinetic_energy": "O 46%, H 34%", "motion": "bends NH₂SO₃ groups"}, {"frequency_cm-1": 356, "symmetry": "Ag", "relative_intensity": null, "raman_active": true, "kinetic_energy": "O 44%, H 33%", "motion": "bends NH₂SO₃ groups"}, {"frequency_cm-1": 364, "symmetry": "Au", "relative_intensity": 26, "raman_active": false, "kinetic_energy": "Li 41%, O 35%, H 17%", "motion": "bends NH₂SO₃ groups"}, {"frequency_cm-1": 371, "symmetry": "Au", "relative_intensity": 9, "raman_active": false, "kinetic_energy": "Li 57%, O 24%"}, {"frequency_cm-1": 376, "symmetry": "Ag", "relative_intensity": null, "raman_active": true, "kinetic_energy": "O 45%, H 30%", "motion": "bends NH₂SO₃ groups"}, {"frequency_cm-1": 385, "symmetry": "Au", "relative_intensity": 3, "raman_active": false, "kinetic_energy": "O 58%, N 20%", "motion": "bends NH₂SO₃ groups"}, {"frequency_cm-1": 395, "symmetry": "Au", "relative_intensity": 1, "raman_active": false, "kinetic_energy": "O 54%, N 22%", "motion": "bends NH₂SO₃ groups"}, {"frequency_cm-1": 398, "symmetry": "Ag", "relative_intensity": null, "raman_active": true, "kinetic_energy": "O 51%, N 22%, Li 19%", "motion": "bends NH₂SO₃ groups"}, {"frequency_cm-1": 408, "symmetry": "Ag", "relative_intensity": null, "raman_active": true, "kinetic_energy": "Li 45%, O 32%, N 16%"}, {"frequency_cm-1": 415, "symmetry": "Au", "relative_intensity": 21, "raman_active": false, "kinetic_energy": "Li 71%, O 21%"}, {"frequency_cm-1": 424, "symmetry": "Ag", "relative_intensity": null, "raman_active": true, "kinetic_energy": "O 40%, Li 37%, N 15%", "motion": "bends NH₂SO₃ groups"}, {"frequency_cm-1": 432, "symmetry": "Au", "relative_intensity": 12, "raman_active": false, "kinetic_energy": "Li 61%, O 26%"}, {"frequency_cm-1": 437, "symmetry": "Ag", "relative_intensity": null, "raman_active": true, "kinetic_energy": "Li 67%, O 17%"}, {"frequency_cm-1": 516, "symmetry": "Au", "relative_intensity": 0, "raman_active": false, "kinetic_energy": "H 56%, O 31%", "motion": "bends NH₂SO₃ groups"}, {"frequency_cm-1": 523, "symmetry": "Ag", "relative_intensity": null, "raman_active": true, "kinetic_energy": "H 58%, O 30%", "motion": "bends NH₂SO₃ groups"}, {"frequency_cm-1": 535, "symmetry": "Au", "relative_intensity": 1, "raman_active": false, "kinetic_energy": "O 62%, S 17%, H 16%", "motion": "bends NH₂SO₃ groups"}, {"frequency_cm-1": 539, "symmetry": "Ag", "relative_intensity": null, "raman_active": true, "kinetic_energy": "H 49%, O 35%", "motion": "bends NH₂SO₃ groups"}, {"frequency_cm-1": 546, "symmetry": "Ag", "relative_intensity": null, "raman_active": true, "kinetic_energy": "O 49%, H 19%, S 17%", "motion": "bends NH₂SO₃ groups"}, {"frequency_cm-1": 554, "symmetry": "Au", "relative_intensity": 11, "raman_active": false, "kinetic_energy": "O 60%, S 16%, H 16%", "motion": "bends NH₂SO₃ groups"}, {"frequency_cm-1": 556, "symmetry": "Au", "relative_intensity": 3, "raman_active": false, "kinetic_energy": "O 65%, S 20%", "motion": "bends NH₂SO₃ groups"}, {"frequency_cm-1": 562, "symmetry": "Ag", "relative_intensity": null, "raman_active": true, "kinetic_energy": "O 61%, S 20%", "motion": "bends NH₂SO₃ groups"}, {"frequency_cm-1": 568, "symmetry": "Ag", "relative_intensity": null, "raman_active": true, "kinetic_energy": "O 56%, S 20%", "motion": "bends NH₂SO₃ groups"}, {"frequency_cm-1": 568, "symmetry": "Au", "relative_intensity": 0, "raman_active": false, "kinetic_energy": "O 56%, S 19%", "motion": "bends NH₂SO₃ groups"}, {"frequency_cm-1": 574, "symmetry": "Ag", "relative_intensity": null, "raman_active": true, "kinetic_energy": "O 61%, S 20%", "motion": "bends NH₂SO₃ groups"}, {"frequency_cm-1": 586, "symmetry": "Au", "relative_intensity": 9, "raman_active": false, "kinetic_energy": "O 48%, N 21%", "motion": "bends NH₂SO₃ groups"}, {"frequency_cm-1": 593, "symmetry": "Au", "relative_intensity": 6, "raman_active": false, "kinetic_energy": "H 37%, O 29%, N 24%", "motion": "bends NH₂SO₃ groups"}, {"frequency_cm-1": 598, "symmetry": "Ag", "relative_intensity": null, "raman_active": true, "kinetic_energy": "O 51%, N 27%", "motion": "bends NH₂SO₃ groups"}, {"frequency_cm-1": 606, "symmetry": "Ag", "relative_intensity": null, "raman_active": true, "kinetic_energy": "O 50%, N 24%", "motion": "bends NH₂SO₃ groups"}, {"frequency_cm-1": 606, "symmetry": "Au", "relative_intensity": 8, "raman_active": false, "kinetic_energy": "O 47%, N 20%", "motion": "bends NH₂SO₃ groups"}, {"frequency_cm-1": 777, "symmetry": "Au", "relative_intensity": 54, "raman_active": false, "kinetic_energy": "N 49%, S 25%, H 18%", "motion": "stretches N–S"}, {"frequency_cm-1": 782, "symmetry": "Au", "relative_intensity": 41, "raman_active": false, "kinetic_energy": "N 52%, S 23%, H 18%", "motion": "stretches N–S"}, {"frequency_cm-1": 810, "symmetry": "Ag", "relative_intensity": null, "raman_active": true, "kinetic_energy": "N 49%, S 29%", "motion": "stretches N–S"}, {"frequency_cm-1": 825, "symmetry": "Ag", "relative_intensity": null, "raman_active": true, "kinetic_energy": "N 46%, S 28%", "motion": "stretches N–S"}, {"frequency_cm-1": 912, "symmetry": "Au", "relative_intensity": 6, "raman_active": false, "kinetic_energy": "H 61%, N 19%", "motion": "bends NH₂SO₃ groups"}, {"frequency_cm-1": 936, "symmetry": "Au", "relative_intensity": 11, "raman_active": false, "kinetic_energy": "H 58%, O 20%, N 15%", "motion": "bends NH₂SO₃ groups"}, {"frequency_cm-1": 942, "symmetry": "Ag", "relative_intensity": null, "raman_active": true, "kinetic_energy": "H 75%", "motion": "bends NH₂SO₃ groups"}, {"frequency_cm-1": 979, "symmetry": "Ag", "relative_intensity": null, "raman_active": true, "kinetic_energy": "H 77%", "motion": "bends NH₂SO₃ groups"}, {"frequency_cm-1": 1046, "symmetry": "Ag", "relative_intensity": null, "raman_active": true, "kinetic_energy": "O 78%, S 18%", "motion": "stretches S–O symmetrically"}, {"frequency_cm-1": 1049, "symmetry": "Au", "relative_intensity": 26, "raman_active": false, "kinetic_energy": "O 76%, S 18%", "motion": "stretches S–O symmetrically"}, {"frequency_cm-1": 1069, "symmetry": "Au", "relative_intensity": 22, "raman_active": false, "kinetic_energy": "O 78%, S 17%", "motion": "stretches S–O symmetrically"}, {"frequency_cm-1": 1075, "symmetry": "Ag", "relative_intensity": null, "raman_active": true, "kinetic_energy": "O 79%, S 18%", "motion": "stretches S–O symmetrically"}, {"frequency_cm-1": 1127, "symmetry": "Ag", "relative_intensity": null, "raman_active": true, "kinetic_energy": "H 60%, O 27%", "motion": "bends NH₂SO₃ groups"}, {"frequency_cm-1": 1132, "symmetry": "Au", "relative_intensity": 17, "raman_active": false, "kinetic_energy": "H 57%, O 28%", "motion": "bends NH₂SO₃ groups"}, {"frequency_cm-1": 1152, "symmetry": "Au", "relative_intensity": 14, "raman_active": false, "kinetic_energy": "H 60%, O 27%", "motion": "bends NH₂SO₃ groups"}, {"frequency_cm-1": 1165, "symmetry": "Ag", "relative_intensity": null, "raman_active": true, "kinetic_energy": "H 48%, O 34%"}, {"frequency_cm-1": 1176, "symmetry": "Ag", "relative_intensity": null, "raman_active": true, "kinetic_energy": "O 54%, S 41%", "motion": "stretches S–O antisymmetrically"}, {"frequency_cm-1": 1192, "symmetry": "Au", "relative_intensity": 100, "raman_active": false, "kinetic_energy": "O 53%, S 43%", "motion": "stretches S–O antisymmetrically"}, {"frequency_cm-1": 1229, "symmetry": "Au", "relative_intensity": 44, "raman_active": false, "kinetic_energy": "O 45%, S 42%", "motion": "stretches S–O antisymmetrically"}, {"frequency_cm-1": 1235, "symmetry": "Ag", "relative_intensity": null, "raman_active": true, "kinetic_energy": "O 52%, S 43%", "motion": "stretches S–O antisymmetrically"}, {"frequency_cm-1": 1238, "symmetry": "Ag", "relative_intensity": null, "raman_active": true, "kinetic_energy": "S 40%, O 35%, H 22%", "motion": "stretches S–O antisymmetrically"}, {"frequency_cm-1": 1242, "symmetry": "Au", "relative_intensity": 56, "raman_active": false, "kinetic_energy": "S 39%, O 38%, H 21%", "motion": "stretches S–O antisymmetrically"}, {"frequency_cm-1": 1257, "symmetry": "Au", "relative_intensity": 35, "raman_active": false, "kinetic_energy": "S 40%, O 36%, H 20%", "motion": "stretches S–O antisymmetrically"}, {"frequency_cm-1": 1286, "symmetry": "Ag", "relative_intensity": null, "raman_active": true, "kinetic_energy": "S 35%, H 33%, O 27%", "motion": "stretches S–O antisymmetrically"}, {"frequency_cm-1": 1586, "symmetry": "Ag", "relative_intensity": null, "raman_active": true, "kinetic_energy": "H 91%", "motion": "bends NH₂SO₃ groups"}, {"frequency_cm-1": 1588, "symmetry": "Au", "relative_intensity": 10, "raman_active": false, "kinetic_energy": "H 91%", "motion": "bends NH₂SO₃ groups"}, {"frequency_cm-1": 1614, "symmetry": "Ag", "relative_intensity": null, "raman_active": true, "kinetic_energy": "H 91%", "motion": "bends NH₂SO₃ groups"}, {"frequency_cm-1": 1617, "symmetry": "Au", "relative_intensity": 3, "raman_active": false, "kinetic_energy": "H 93%", "motion": "bends NH₂SO₃ groups"}, {"frequency_cm-1": 3308, "symmetry": "Ag", "relative_intensity": null, "raman_active": true, "kinetic_energy": "H 95%", "motion": "stretches N–H"}, {"frequency_cm-1": 3312, "symmetry": "Au", "relative_intensity": 58, "raman_active": false, "kinetic_energy": "H 95%", "motion": "stretches N–H"}, {"frequency_cm-1": 3390, "symmetry": "Au", "relative_intensity": 35, "raman_active": false, "kinetic_energy": "H 96%", "motion": "stretches N–H symmetrically"}, {"frequency_cm-1": 3391, "symmetry": "Ag", "relative_intensity": null, "raman_active": true, "kinetic_energy": "H 96%", "motion": "stretches N–H symmetrically"}, {"frequency_cm-1": 3471, "symmetry": "Ag", "relative_intensity": null, "raman_active": true, "kinetic_energy": "H 92%", "motion": "stretches N–H"}, {"frequency_cm-1": 3475, "symmetry": "Au", "relative_intensity": 26, "raman_active": false, "kinetic_energy": "H 92%", "motion": "stretches N–H antisymmetrically"}, {"frequency_cm-1": 3477, "symmetry": "Ag", "relative_intensity": null, "raman_active": true, "kinetic_energy": "H 91%", "motion": "stretches N–H antisymmetrically"}, {"frequency_cm-1": 3477, "symmetry": "Au", "relative_intensity": 36, "raman_active": false, "kinetic_energy": "H 92%", "motion": "stretches N–H antisymmetrically"}]}, "ground_state": {"method": "r²SCAN", "program": "dft", "energy_above_hull_meV_per_atom": 73, "magnetic_order": "none"}, "notes_on_the_results": {"notes": ["The Born charges, as means over directions and each element's atoms, are 1.34 for Cs, 1.13 for Li, −1.10 for N, 0.37 for H, 3.16 for S and −1.35 for O. A line's dipole needn't follow from the mean Born charges, since their principal values run from −1.63 to −0.74 for N, from 0.14 to 0.78 for H and from −2.16 to −0.83 for O."]}, "run_times": {"this_property": ["r²SCAN DFPT Γ-point phonons, permittivity and Born charges with their ground state (32 atoms, 24 k-points, further k-points of its own for the field's response): 83 s on 16 vCPUs (Intel Xeon)."]}}